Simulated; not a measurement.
{"formula": "Zn4SeS3", "space_group": "P-43m", "property": "lattice thermal conductivity", "of": {"temperature_K": 300}, "method": {"name": "the phonons' Boltzmann equation with three-phonon, four-phonon and isotope scattering, and wave-like tunnelling between branches, on forces from r²SCAN", "program": "The DFT code, phono3py 4.13 and FourPhonon 1.3, with our own scripts for the force constants", "known_error": "In our test of r²SCAN near 300 K on 44 crystals that are bonded in three dimensions, it lay typically 13% above single crystals' measured values and 50% above polycrystals', and one in ten was off by a factor of 2."}, "notes": ["The conductivity is the ordered model's. Scattering by disorder is left out, so the disordered alloy's may be several times lower, above all where it mixes unlike masses.", "The conductivity is a mean over directions, for the perfect lattice as it is at 0 K, whether or not that survives to this temperature.", "The force constants were fitted to the forces in 78 randomly displaced supercells, with Born charges found by perturbation theory with r²SCAN.", "The strongest bonds set the cubic forces' share, which says little of a loosely held atom.", "The carriers' medians are weighted by the heat that each mode carries, and that of the free path needn't be the product of the other two. These medians follow whichever modes still carry the heat, so more scattering can raise them.", "Branches are counted from the lowest at each wavevector.", "The phonons' mesh has 1,331 wavevectors, and a listed mode's share of the heat is that of all its equivalent wavevectors together. The modes nearest Γ also stand for the longer waves that the mesh misses, so their shares, and those of the lowest frequencies, depend on the mesh.", "Tunnelling between branches is in the conductivity, and is left out of the shares of the heat and of the medians. Tunnelling isn't calculated again for any figure in grains, with one isotope or without four-phonon scattering.", "The grains' walls are taken to scatter every phonon.", "Wavevectors q are in the reciprocal axes of the conventional cell.", "The remaining notes are on the crystal's structure and ground state.", "The gap in r²SCAN is typically 20 to 30% too narrow, by our tests."], "structure": {"cell": {"a": 5.459}, "sites": [["Zn", "4e", 0.2563, 0.2563, 0.2563], ["Se", "1a", 0, 0, 0], ["S", "3c", 0, 0.5, 0.5]], "relaxed_in": "r²SCAN", "starting_structure": "an ordered model of a disordered alloy, made by putting other elements into a structure from the Materials Project or the Crystallography Open Database and relaxing it with the learned potential PET-OMat"}, "values": {"conductivity_W_per_m_K": 21, "isotopically_pure_conductivity_W_per_m_K": 22, "conductivity_in_100_nm_grains_W_per_m_K": 7.1, "lattice_thermal_diffusivity_mm2_per_s": 11, "isochoric_heat_capacity_MJ_per_m3_K": 1.86, "heat_carriers": {"median_free_path_nm": 320, "median_speed_km_per_s": 2.8, "median_lifetime_ps": 86, "percent_of_heat_capacity_that_carries_half_the_heat": 0.57}, "frequency_below_which_heat_is_carried_cm-1": {"50%": 45, "90%": 84}, "percent_of_heat_by_frequency_cm-1": {"0 to 20": 11, "20 to 40": 27, "40 to 60": 31, "60 to 80": 19, "80 to 100": 5, "100 to 120": 2, "over 120": 5}, "percent_of_heat_by_branch": {"1": 32, "2": 24, "3": 32, "4": 1, "5": 2, "6": 1, "7 to 24": 8}, "modes_that_carry_the_most_heat": [{"branch": 3, "at": "q = (1/11, 0, 0)", "equivalent_wavevectors": 6, "frequency_cm-1": 27, "speed_km_per_s": 4.8, "lifetime_ps": 420, "percent_of_heat": 9.5}, {"branch": 3, "at": "q = (1/11, 1/11, 0)", "equivalent_wavevectors": 12, "frequency_cm-1": 41, "speed_km_per_s": 5.1, "lifetime_ps": 160, "percent_of_heat": 7.3}, {"branch": 3, "at": "q = (2/11, 1/11, 0)", "equivalent_wavevectors": 24, "frequency_cm-1": 62, "speed_km_per_s": 4.7, "lifetime_ps": 78, "percent_of_heat": 4.6}, {"branch": 1, "at": "q = (1/11, 1/11, 0)", "equivalent_wavevectors": 12, "frequency_cm-1": 17, "speed_km_per_s": 2.1, "lifetime_ps": 520, "percent_of_heat": 3.9}, {"branch": 1, "at": "q = (2/11, 1/11, 0)", "equivalent_wavevectors": 24, "frequency_cm-1": 30, "speed_km_per_s": 2.9, "lifetime_ps": 170, "percent_of_heat": 3.9}, {"branch": 2, "at": "q = (1/11, 0, 0)", "equivalent_wavevectors": 6, "frequency_cm-1": 17, "speed_km_per_s": 3.0, "lifetime_ps": 400, "percent_of_heat": 3.7}, {"branch": 1, "at": "q = (1/11, 0, 0)", "equivalent_wavevectors": 6, "frequency_cm-1": 17, "speed_km_per_s": 3.0, "lifetime_ps": 400, "percent_of_heat": 3.7}, {"branch": 3, "at": "q = (1/11, 1/11, 1/11)", "equivalent_wavevectors": 8, "frequency_cm-1": 54, "speed_km_per_s": 5.3, "lifetime_ps": 100, "percent_of_heat": 3.0}], "heat_capacity_weighted_anharmonic_linewidth_percent_of_frequency": 1.5, "cubic_forces_at_classical_thermal_displacements_percent_of_harmonic": 21, "four_phonon_percent_of_heat_carrying_phonons_scattering": 15, "tunnelling_percent_of_conductivity": 1}, "ground_state": {"method": "r²SCAN", "program": "dft", "energy_above_hull_meV_per_atom": 8, "magnetic_order": "none"}, "notes_on_the_results": {"notes": ["The conductivity would be 18% higher without four-phonon scattering, and 1% lower in the relaxation-time approximation.", "Our own correction for the longest sound waves, which phono3py's mesh samples poorly, gives 14% of the conductivity.", "A separate calculation of its harmonic spectrum, by frozen waves, found no imaginary mode at its own wavevectors."]}, "run_times": {"this_property": ["Drawing of randomly displaced supercells: 1 s on 4 vCPUs (Intel Xeon).", "r²SCAN single point, 48 runs: from 7 s (32 atoms, 18 k-points) to 14 s (40 atoms, 12 k-points) on 16 vCPUs (AMD EPYC), summing to 8.3 min.", "r²SCAN single point, 34 runs: from 12 s (24 atoms, 9 k-points) to 58 s (32 atoms, 12 k-points) on 4 vCPUs, summing to 16 min.", "r²SCAN DFPT permittivity and Born charges with their ground state (8 atoms, 5×5×5 k-mesh, 5×5×5 k-mesh for the density and further k-points of its own for the field's response): 14 s on 4 vCPUs (AMD EPYC).", "phono3py and FourPhonon, phonon Boltzmann transport with three-phonon scattering and randomly sampled four-phonon processes, after a fit of force constants to given forces (8 atoms, 1,331 three-phonon q-points): 61 s on 16 vCPUs (AMD EPYC).", "Together these used 3.5 vCPU-hours."]}}